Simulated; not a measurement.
{"formula": "Pd2AgTl", "space_group": "P4/mmm", "property": "plasma frequency and Fermi velocity", "method": {"name": "r²SCAN", "program": "The DFT code and BoltzTraP2 26.3.1", "known_error": "In our tests on 28 metals, its plasma frequencies missed the measured ones by 13% in the median and were mostly too high, most of all in the magnets Fe and FeSn, at 1.7 and 2.6 times the measured."}, "notes": ["BoltzTraP2 interpolated the bands from 1728 irreducible k-points. The sums over the Fermi surface are at 300 K, without spin–orbit coupling. The plasma frequency is Drude's, unscreened. All electrons are taken to have one mean free path λ, which isn't calculated. Correlations that make electrons heavier are left out."], "structure": {"cell": {"a": 4.235, "c": 3.841}, "sites": [["Pd", "2e", 0, 0.5, 0.5], ["Ag", "1a", 0, 0, 0], ["Tl", "1c", 0.5, 0.5, 0]], "relaxed_in": "r²SCAN", "starting_structure": "a calculated one from the Open Quantum Materials Database"}, "values": {"plasma_frequency_eV": 3.83, "rms_fermi_velocity_1e5_m_per_s": 7.8, "resistivity_times_mean_free_path_1e-16_ohm_m2": 27.6, "lowest_plasma_frequency_eV": 3.42, "highest_plasma_frequency_eV": 4.53, "resistivity_times_mean_free_path_along_best_axis_1e-16_ohm_m2": 20.4, "resistivity_times_mean_free_path_along_worst_axis_1e-16_ohm_m2": 33.4}, "ground_state": {"method": "r²SCAN", "program": "dft", "energy_above_hull_meV_per_atom": 0, "magnetic_order": "none"}, "notes_on_the_results": {"notes": ["The plasma frequency is 3.42 eV in the ab plane and 4.53 along c, with a root mean square of 3.83. On their own k-mesh, these sums have 0.16 states per eV and atom at the Fermi level.", "The resistivity times λ is 33.4 × 10⁻¹⁶ Ω m² in the ab plane and 20.4 along c, with a harmonic mean of 27.6."]}, "run_times": {"this_property": ["r²SCAN single point with band energies, 6 runs (4 atoms, 640 k-points): from 6 s (bands at 115 k-points) to 16 s (bands at 320 k-points) on 4 vCPUs (Intel Xeon), summing to 73 s.", "r²SCAN single point with band energies (4 atoms, 640 k-points, bands at 1,728 k-points): 10 s on 16 vCPUs (Intel Xeon).", "BoltzTraP2, band interpolation and Boltzmann transport, 4 runs (4 atoms, 3 bands): from 9 s (273 irreducible k-points) to 28 s (1,728 irreducible k-points) on 4 vCPUs (AMD EPYC), summing to 60 s.", "Together these used 12 vCPU-minutes."]}}